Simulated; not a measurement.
{"formula": "Ni2HfSnO6", "space_group": "R3", "property": "Bader charges", "method": {"name": "r²SCAN+U (U = 2.4 eV on Ni), with Bader's analysis of the density", "program": "our DFT code", "known_error": "In our tests on over 100 crystals, our DFT code's and VASP's mean charges of an element differed by 0.01 e in the median, and by about 0.3 e at most, in perchlorates, where our DFT code's match a calculation with all the electrons."}, "notes": ["A Bader charge is not an oxidation state: in a salt it's usually smaller, and in an alloy it also counts how the atoms share the space.", "Our own script averages the atoms' charges, and gives any maximum of the density on a bond between two like atoms of a non-metal or metalloid to those atoms.", "The values leave out spin–orbit coupling.", "The remaining notes are on the crystal's structure and ground state.", "In our tests on oxides of divalent Mn or Ni, the gap in r²SCAN with a U was mostly too narrow, by up to 1.8 eV.", "r²SCAN+U can choose the wrong magnetic order, or give one to a crystal that really has none."], "values": {"mean_charges_e": {"Ni": 1.31, "Hf": 2.73, "Sn": 2.58, "O": -1.32}, "mean_basin_volumes_Å3": {"Ni": 9.0, "Hf": 10.0, "Sn": 9.9, "O": 12.2}}, "structure": {"cell": {"a": 5.216, "c": 14.177}, "sites": [["Ni", "3a", 0, 0, 0], ["Ni", "3a", 0, 0, 0.4973], ["Hf", "3a", 0, 0, 0.2036], ["Sn", "3a", 0, 0, 0.7012], ["O", "9b", 0.032, 0.6687, 0.2679], ["O", "9b", 0.0318, 0.3608, 0.7666]], "relaxed_in": "r²SCAN+U (U = 2.4 eV on Ni)", "starting_structure": "a calculated one from the Alexandria database"}, "ground_state": {"method": "r²SCAN+U", "program": "our DFT code", "energy_above_hull_meV_per_atom": 44, "magnetic_order": "ferrimagnetic"}, "notes_on_the_results": {"notes": ["The remaining notes are on the crystal's structure and ground state.", "Its opposed Ni moments are equal, as in an antiferromagnet, and it counts as ferrimagnetic only because no symmetry relates their sites."]}, "run_times": {"this_property": ["Our DFT code, r²SCAN+U single point with Bader charges (10 atoms, 7×7×7 k-mesh, spin-polarised): 85 s on 4 vCPUs (AMD EPYC)."]}}